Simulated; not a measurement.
{"formula": "RbY5Se8", "space_group": "C2/m", "property": "band gap", "method": {"name": "HSE06, without phonons or spin–orbit coupling, but for the values that name the coupling", "program": "dft", "known_error": "In our tests on 150 semiconductors to which it gave 1 to 4 eV, HSE06 missed the measured gap by 0.3 eV on average, and was up to about 1 eV too narrow in ionic ones."}, "notes": ["HSE06's band edges were sought on its k-mesh, at points where the ground state's bands lie at or near their edges, and where its own levels pointed to a narrower gap. So a place that symmetry doesn't fix is usually taken from those bands, and is only rough.", "The change that spin–orbit coupling makes to the gap is from HSE06 made self-consistent with it.", "In our tests on 16 gaps under 4 eV, HSE06 with the coupling was 0.2 eV narrower than measured on average, and it can be 1 eV narrower in an ionic crystal.", "Coordinates of k are in the reciprocal axes of the conventional cell."], "values": {"band_gap_eV": 2.49, "gap_type": "indirect", "valence_top_at": "Γ", "conduction_bottom_at": "zone-boundary point k = (1, 0, 0)", "least_direct_gap_eV": 2.59, "least_direct_gap_at": "near k = (0.67, 0, 0.11)", "band_gap_with_spin_orbit_eV": 2.35, "least_direct_gap_with_spin_orbit_eV": 2.51}, "structure": {"cell": {"a": 21.11, "b": 4.123, "c": 9.898, "beta": 103.95}, "sites": [["Rb", "2a", 0, 0, 0], ["Y", "2d", 0, 0.5, 0.5], ["Y", "4i", 0.1549, 0, 0.4481], ["Y", "4i", 0.2021, 0, 0.8424], ["Se", "4i", 0.0776, 0, 0.6504], ["Se", "4i", 0.2717, 0, 0.3545], ["Se", "4i", 0.3321, 0, -0.0002], ["Se", "4i", 0.4202, 0, 0.6981]], "relaxed_in": "r²SCAN+rVV10", "starting_structure": "a calculated one from the Alexandria database"}, "ground_state": {"method": "r²SCAN+rVV10", "program": "dft", "energy_above_hull_meV_per_atom": 19, "band_gap_eV": 2.06, "magnetic_order": "none"}, "run_times": {"this_property": ["HSE06 single point with band energies, 2 runs (14 atoms): 28 s (36 k-points, bands at 4 k-points) and 28 s (15 k-points, bands at 6 k-points) on 16 vCPUs (Intel Xeon).", "r²SCAN+SOC single point with band energies (14 atoms, 15 k-points, with a search for the band edges over many further k-points): 18 s on 16 vCPUs (Intel Xeon).", "HSE06+SOC single point with band energies (14 atoms, 15 k-points, bands at 2 k-points): 91 s on 32 vCPUs (Intel Xeon).", "r²SCAN single point (14 atoms, 24 k-points): 18 s on 4 vCPUs (Intel Xeon).", "r²SCAN single point (14 atoms, 108 k-points): 11 s on 16 vCPUs (Intel Xeon).", "r²SCAN single point with band energies (14 atoms, 24 k-points, bands at 61 k-points): 12 s on 16 vCPUs (Intel Xeon).", "r²SCAN single point with band energies (14 atoms, 24 k-points, bands at 21 k-points): 26 s on 4 vCPUs (Intel Xeon).", "Together these used 77 vCPU-minutes."]}}